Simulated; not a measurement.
{"formula": "NaNdGa4Se8", "space_group": "Fddd", "property": "Bader charges", "method": {"name": "r²SCAN+rVV10, with Bader's analysis of the density", "program": "our DFT code", "known_error": "In our tests on ten compounds of lanthanides with 4f in the core, our DFT code's charge on the lanthanide was 0.03 to 0.08 e higher than VASP's, and no other element's differed by more."}, "notes": ["A Bader charge is not an oxidation state: in a salt it's usually smaller, and in an alloy it also counts how the atoms share the space.", "Our own script averages the atoms' charges, and gives any maximum of the density on a bond between two like atoms of a non-metal or metalloid to those atoms.", "The remaining notes are on the crystal's structure and ground state.", "Nd is calculated as trivalent, with its 4f electrons held in the core, so their moment and levels are left out. Its PAW file is pslibrary's, regenerated with an added f projector that was set by agreement with VASP.", "The gap in r²SCAN+rVV10 is typically 20 to 30% too narrow, by our tests."], "structure": {"origin_choice": 2, "cell": {"a": 12.702, "b": 21.033, "c": 21.042}, "sites": [["Na", "16f", 0.125, 0.3717, 0.125], ["Nd", "8a", 0.125, 0.125, 0.125], ["Nd", "8b", 0.125, 0.125, 0.625], ["Ga", "32h", 0.0844, 0.2506, 0.305], ["Ga", "32h", 0.1241, 0.2525, 0.7601], ["Se", "32h", 0.0024, 0.0024, 0.1577], ["Se", "32h", 0.0026, 0.0875, 0.0017], ["Se", "32h", 0.005, 0.0871, 0.5018], ["Se", "32h", 0.0154, 0.2512, 0.5843]], "relaxed_in": "r²SCAN+rVV10", "starting_structure": "a measured one from the Crystallography Open Database"}, "values": {"mean_charges_e": {"Na": 0.88, "Nd": 1.93, "Ga": 1.08, "Se": -0.89}, "mean_basin_volumes_Å3": {"Na": 10.2, "Nd": 20.5, "Ga": 14.0, "Se": 32.8}}, "ground_state": {"method": "r²SCAN+rVV10", "program": "our DFT code", "energy_above_hull_meV_per_atom": 1, "magnetic_order_without_4f_moments": "none"}, "run_times": {"this_property": ["Our DFT code, r²SCAN+rVV10 single point with Bader charges (56 atoms, 3×3×3 k-mesh): 85 s on 16 vCPUs (Intel Xeon)."]}}